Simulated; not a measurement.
{"formula": "La2ZrPd9", "space_group": "P4/mmm", "property": "optical response and colour of a metal", "method": {"name": "r²SCAN", "program": "dft", "known_error": "In our tests on 21 metals, its reflectance near 633 nm missed the measured one by 4 percentage points in the median, but by 19 to 28 in copper, TiN and AuAl₂, and in an earlier test by 38 in VN."}, "notes": ["The spectrum is that of independent particles, without local fields or spin–orbit coupling. The free electrons' damping isn't calculated, but taken as 0.1 eV. The transitions between bands are smeared by 0.1 eV, and their lifetimes, which would smooth peaks and dips, are left out.", "A reflectance is a flat surface's at normal incidence, and the colour is that of its mirror reflection in daylight. They and ε are means over polarisations. The film is free-standing and has that mean ε, and the sunlight is AM1.5G. The sphere is far smaller than the wavelength, and a value for a range is a mean over photon energy.", "r²SCAN misplaces the f levels of La, so the transitions from or to them are unreliable.", "The lowest plasmon is taken as the first energy at which ε₁ rises through zero with an ε₂ under 2, or under 5 if that zero is sharp. The strongest peak of energy loss can lie far higher. Over 8 eV ε₁ often grazes zero, so the plasmon can be many eV wide, and another zero could have counted. Its energy hasn't been tested against measurement."], "structure": {"cell": {"a": 4.13, "c": 12.417}, "sites": [["La", "2g", 0, 0, 0.3301], ["Zr", "1a", 0, 0, 0], ["Pd", "1c", 0.5, 0.5, 0], ["Pd", "2e", 0, 0.5, 0.5], ["Pd", "2h", 0.5, 0.5, 0.3262], ["Pd", "4i", 0, 0.5, 0.1526]], "relaxed_in": "r²SCAN", "starting_structure": "a calculated one from the Alexandria database"}, "values": {"unscreened_plasma_energy_of_free_electrons_eV": 3.87, "polarisation_of_plasmon_and_onset": "none, as they are those of the mean ε", "lowest_plasmon_eV": 9.91, "interband_onset_eV": null, "reflectance_percent": {"450 nm": 52, "550 nm": 57, "633 nm": 54, "650 nm": 53}, "permittivity_at_633_nm": {"ε1": 25, "ε2": 26}, "interband_ε2": {"0.5 eV": 21, "0.75 eV": 6.3, "1 eV": 3.2, "1.25 eV": 3.1, "1.5 eV": 5.0, "2 eV": 27, "3 eV": 19, "5 eV": 12}, "colour_CIELAB": {"L*": 80, "a*": -3, "b*": 4, "C*": 5}, "sunlight_absorbed_by_an_opaque_piece_percent": 51, "daylight_through_a_10_nm_film_percent": 13, "width_of_hyperbolic_range_eV": 0.0, "absorption_of_a_small_sphere_in_water_um2_per_um3": {"400 to 700 nm": 9.0, "700 to 1350 nm": 2.9}, "mean_interband_ε2_from_800_to_2500_nm": 5.9}, "ground_state": {"method": "r²SCAN", "program": "dft", "energy_above_hull_meV_per_atom": 4, "magnetic_order": "none"}, "notes_on_the_results": {"notes": ["The free electrons' plasma energy is 3.87 eV (3.8 across c and 3.9 along c). The mean ε₁ first rises through zero at 0.92 eV, but with an ε₂ of 5.6 that is too damped to count as a plasmon. The lowest zero that is sharp, or has little loss, is the plasmon at 9.91 eV. By axis, the lowest plasmons are: none under 8 eV (a zero at 0.91 eV is too damped) across c and 0.95 eV along c.", "Up to 8 eV, the mean ε₂ of the transitions between bands has a local peak of 32 at 2.2 eV. It is already over 1 at 0.3 eV, the lowest energy that is looked at, so no onset is given. A clear window, in which it stays under 1 just above the plasmon, is looked for only where the plasmon lies under 5 eV.", "At 633 nm, depending on the polarisation, it reflects 53% across c and 55% along c, a contrast of 2 points.", "Between 0.5 and 5 eV, a small sphere of it in water absorbs with its most prominent peak at 0.89 eV, where its cross-section for each volume is 14 μm² per μm³ and ε is −3.6 + 5.8i for the polarisation that absorbs most. By 5 eV that cross-section has risen further, to 44. The sphere's plasmon needs ε₁ near −3.5 and a small ε₂.", "From 3.77 eV to 3.94 eV, ε₁ is negative for one polarisation and positive for another, and that is the widest of several such stretches. But to count as hyperbolic it has to be larger in size than ε₂ in both, and no such range is 0.05 eV wide. Within that stretch it comes nearest at 3.87 eV, where ε is −0.98 + 15i across c and 1.1 + 18i along c."]}, "run_times": {"this_property": ["r²SCAN single point with independent-particle optics (12 atoms, 288 k-points, 236 bands, k·p interpolation between the k-points): 3.1 min on 4 vCPUs (AMD EPYC)."]}}